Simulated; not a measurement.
{"formula": "PdZn", "space_group": "P4/mmm", "property": "Seebeck coefficient against doping and temperature", "of": {"carriers": "holes"}, "method": {"name": "Boltzmann equation at a constant relaxation time, on r²SCAN's bands with spin–orbit coupling", "program": "The DFT code and BoltzTraP2 26.3.1", "known_error": "In our tests on six undoped semimetals at 300 K, it had the wrong sign in four, and missed the measured coefficients by 9 to 177 μV/K. In later tests with the DFT code on ScAs and WSi₂, whose bands overlap by over 1 eV, it had the right signs, and missed their small coefficients by up to 7 μV/K. Our only test on a doped crystal whose bands overlap by over 0.1 eV in r²SCAN was Cu₃SbSe₄, which is really a semiconductor, and there it missed measured coefficients by up to 340 μV/K."}, "notes": ["Each mass is that of one parabolic band with as many holes and the same conductivity or Seebeck coefficient. Those are of the holes alone, and count the undoped crystal's own among them. The Seebeck mass is null where no such band was found.", "The values without an axis are for grains of all orientations side by side.", "While one sign of carrier conducts, the coefficient depends on how the relaxation time changes with energy, and not on its length. The second set of values has scattering in proportion to the density of states, which in doped crystals missed measurements by more, nearly always falling short, and sometimes had the wrong sign. Among undoped semimetals it had the measured sign in CoSi, NbP, NbAs, TaAs and ScAs, but on r²SCAN's bands not in Fe₂VAl.", "Doping only moves the Fermi level in the static crystal's bands, which is crude at 10²¹ per cm³. Phonon drag and polarons are left out, and whether the crystal can be so doped or so heated isn't calculated."], "caution": "Some of these results are doubtful; see the notes after them.", "values": {"seebeck_coefficient_microvolt_per_K": null}, "structure": {"cell": {"a": 2.885, "c": 3.346}, "sites": [["Pd", "1a", 0, 0, 0], ["Zn", "1d", 0.5, 0.5, 0.5]], "relaxed_in": "r²SCAN", "starting_structure": "a measured one from the Crystallography Open Database"}, "ground_state": {"method": "r²SCAN", "program": "dft", "energy_above_hull_meV_per_atom": 0, "magnetic_order": "none"}, "notes_on_the_results": {"notes": ["The interpolation misses further points by about 41 meV, which is more than our check allows. So the figures are only a guide, and aren't counted as this crystal's values.", "The undoped crystal's own electrons and holes change the coefficient by 10 μV/K or more up to 10²¹ per cm³ at 300 K, up to 10²¹ at 600 K and up to 10²¹ at 900 K, and the second set's often at heavier doping and lower temperature too. Those values, of which some even have their sign reversed, hang on the overlap, and on giving electrons and holes the same relaxation time.", "The bands have an overlap of 5.19 eV, against an overlap of 5.23 eV without spin–orbit coupling. A narrow gap or an overlap can change much with the method, and these results with it.", "Within 0.3 eV of their top, the valence bands have maxima at a point near k = (0.5, 0.5, 0.38) (2 valleys) and at a point near k = (0.5, 0.42, 0.5) (4 valleys, 0.17 eV lower). Here k is in the reciprocal axes of the conventional cell. Valleys with a barrier of under 15 meV between them count as one.", "BoltzTraP2 interpolated the bands from 655 k-points that symmetry leaves distinct, and misses further points in and around the overlap by about 41 meV.", "If the real crystal has a gap, even HSE06 may leave it too narrow or closed, since the structure was relaxed without one, which can move the bonds that set it.", "The undoped values hang on the overlap, and the coefficient above all on the assumption that electrons and holes have the same relaxation time. At 600 and 900 K the two sets disagree even in its sign, so the bands alone don't settle it.", "No doping that was calculated gives the coefficient the carriers' own sign, so they have no power factor.", "The remaining notes are on the crystal's structure and ground state.", "Learned potentials relaxed some other structures of this formula and put them higher, and DFT didn't calculate them, so one may still be lower."]}, "run_times": {"this_property": ["r²SCAN+SOC single point with band energies, 3 runs (2 atoms, 1,728 k-points): from 10 s (bands at 135 k-points) to 16 s (bands at 264 k-points) on 4 vCPUs (AMD EPYC), summing to 42 s.", "BoltzTraP2, band interpolation and Boltzmann transport (2 atoms, 7 bands, 655 irreducible k-points): 20 s on 4 vCPUs (AMD EPYC).", "BoltzTraP2, band interpolation and search for valleys (2 atoms, 7 bands, 655 irreducible k-points): 11 s on 4 vCPUs (AMD EPYC).", "Together these used 4.9 vCPU-minutes."]}}